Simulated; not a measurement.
{"formula": "La2YScTe4", "space_group": "P2/m", "property": "orbital make-up of the electronic states", "method": {"name": "r²SCAN+rVV10, with Löwdin's projections of the states", "program": "our DFT code", "known_error": "In our tests on 61 crystals, our DFT code and VASP agreed within 0.05 eV on a centre and 1 point on a share nine times in ten, but another choice of orbitals often changes a share by 10 to 60% of itself, and typically moves a centre by 0.1 eV, or by 0.3 for an early metal's d and 0.7 for a metal's p."}, "notes": ["Our DFT code projects the states on free atoms' orbitals, made orthogonal by Löwdin's method, and our own script averages over energy, so counts and shares are approximate.", "A shell's centre is the mean energy of the middle 80% of its filled states, over all its element's atoms, and its marks are the means around their 10% and 90% points. Its count includes its share of the bonds, so a formally empty shell has one too.", "Energies are from the Fermi level, and states are counted down to −12 eV, or −17 for La 5d, Y 4d, Sc 3d, Te 5s and Te 5p. A shell may have gaps between its marks, so its centre is a mean and needn't be a level. Weight in a distant band can pull a mark far out, and the centre too.", "Densities of states are of both spins, and are converged to about 5%, except beside narrow peaks and in dips. Those at the Fermi level are averaged over about 0.1 eV, so beside a steep edge they take in its tail.", "The rest of the states lies in shells that aren't named, such as most elements' outer s, or in no orbital, as between the atoms. Most metals' empty p shells aren't projected on, so their neighbours' counts and shares take in part of that weight.", "The d shells of La, Y and Sc are wide enough to take in part of the neighbours' states, so their weight in the filled states and at the Fermi level can be too high.", "The f shell of La is empty in the free atom, so its count is mixed in from other states, and its weight in the filled states and at the Fermi level depends much on the projection.", "These states are calculated without spin–orbit coupling, which would split Te 5p."], "values": {"filled_shells": {"La 5d": {"electrons_per_atom": 2.3, "centre_eV": null, "lower_mark_eV": null, "upper_mark_eV": -0.3}, "La 4f": {"electrons_per_atom": 0.2, "centre_eV": -1.92, "lower_mark_eV": -4.5, "upper_mark_eV": -0.1}, "Y 4d": {"electrons_per_atom": 2.2, "centre_eV": null, "lower_mark_eV": null, "upper_mark_eV": -0.3}, "Sc 3d": {"electrons_per_atom": 1.9, "centre_eV": -2.62, "lower_mark_eV": -6.8, "upper_mark_eV": -0.2}, "Te 5s": {"electrons_per_atom": 1.6, "centre_eV": -12.58, "lower_mark_eV": -12.9, "upper_mark_eV": -12.3}, "Te 5p": {"electrons_per_atom": 4.5, "centre_eV": -4.31, "lower_mark_eV": -5.5, "upper_mark_eV": -3.4}}, "states_at_the_fermi_level_per_eV_per_atom": 0.64, "mean_states_per_eV_per_atom_in_ranges_from_the_fermi_level": {"−1.5 to 0 eV": 0.33, "−0.3 to 0 eV": 0.56, "0 to 0.3 eV": 0.79, "0 to 1.5 eV": 2.19}, "shares_at_the_fermi_level_percent": {"La 5d": 36, "Sc 3d": 26, "Y 4d": 15, "La 4f": 9, "Te 5p": 6, "the rest": 7}, "states_at_the_fermi_level_per_eV_per_atom_of_its_element": {"La 5d": 0.93, "La 4f": 0.24, "Y 4d": 0.78, "Sc 3d": 1.35, "Te 5s": 0.006, "Te 5p": 0.073}}, "structure": {"cell": {"a": 7.559, "b": 4.373, "c": 7.748, "beta": 109}, "sites": [["La", "1a", 0, 0, 0], ["La", "1e", 0.5, 0.5, 0], ["Y", "1f", 0, 0.5, 0.5], ["Sc", "1g", 0.5, 0, 0.5], ["Te", "2m", 0.2497, 0, 0.7279], ["Te", "2n", 0.2657, 0.5, 0.2765]], "relaxed_in": "r²SCAN+rVV10", "starting_structure": "a calculated one from the Alexandria database"}, "ground_state": {"method": "r²SCAN+rVV10", "program": "our DFT code", "energy_above_hull_meV_per_atom": 37, "magnetic_order": "none"}, "notes_on_the_results": {"notes": ["Part of La 5d lies far down, among the s bands, which pull its lower mark down to −8.8 eV, and can pull its centre too, which comes out at −3.07 eV, so neither is given as a value.", "Part of Y 4d lies far down, among the s bands, which pull its lower mark down to −9.3 eV, and can pull its centre too, which comes out at −3.45 eV, so neither is given as a value.", "Within 1.5 eV of the Fermi level the density of states, per eV and atom and averaged over about 0.1 eV, is highest (5.92) at the upper end of that range. Within 1.5 eV of the Fermi level it is lowest (0.083) at the lower end of that range."]}, "run_times": {"this_property": ["Our DFT code, r²SCAN+rVV10 single point with density of states (8 atoms, 200 k-points, 1,215-point k-mesh for the density of states): 29 s on 16 vCPUs (AMD EPYC)."]}}